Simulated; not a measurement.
{"formula": "Li2ZrO3", "space_group": "C2/c", "property": "the cohesive energy", "method": {"name": "diffusion Monte Carlo on cohesion, starting from the crystal as relaxed in r²SCAN", "program": "QMCPACK 4.4.0; Quantum ESPRESSO 7.5", "as_run": ["QMCPACK calculated the energy by diffusion Monte Carlo, with the nodes of LDA's orbitals, for the structure that r²SCAN relaxed, and moved no atom."], "by_quantity": ["cohesive energy: diffusion Monte Carlo"], "in_general": "Fixed-node diffusion Monte Carlo on LDA's orbitals with ccECP pseudopotentials, extrapolated from two supercells and two time steps, without vibrations or spin–orbit coupling. In our tests this set-up missed twelve simple crystals' measurements without zero-point energy (Goldzak et al., 2022) by 0.05 eV per atom on average and 0.12 at most. r²SCAN's average was 0.06. This set-up missed some compounds of Ti or later groups' metals by up to 0.8. Quantum ESPRESSO gives the crystal's orbitals and size corrections, and QMCPACK its energy. The free atoms are QMCPACK's on PySCF's orbitals, or PySCF's alone for H, Li, Be, Na and Mg. Our own scripts extrapolate the energies.", "caveats": ["The error is that of the walks' statistics and of the extrapolation from two supercells to an endless crystal, with an allowance for the fixed nodes and the pseudopotentials. That allowance, 0.06 eV per atom, mostly cancels between two forms of one formula. But a run scatters by about 0.02, or about its statistical error where that is larger, and such scatter doesn't cancel."]}, "notes": ["QMCPACK calculated the energy by diffusion Monte Carlo, with the nodes of LDA's orbitals, for the structure that r²SCAN relaxed, and moved no atom.", "The error is that of the walks' statistics and of the extrapolation from two supercells to an endless crystal, with an allowance for the fixed nodes and the pseudopotentials. That allowance, 0.06 eV per atom, mostly cancels between two forms of one formula. But a run scatters by about 0.02, or about its statistical error where that is larger, and such scatter doesn't cancel. The statistical error is a chosen aim, which longer walks would lower."], "structure": {"cell": {"a": 5.371, "b": 9.034, "c": 5.397, "beta": 112.03}, "sites": [["Li", "4e", 0, 0.2413, 0.25], ["Li", "4e", 0, 0.925, 0.25], ["Zr", "4e", 0, 0.5913, 0.25], ["O", "4c", 0.25, 0.25, 0], ["O", "8f", 0.2309, 0.4243, 0.5127]], "relaxed_in": "r²SCAN", "starting_structure": "a calculated one from the Materials Project"}, "values": {"cohesive_energy_by_diffusion_Monte_Carlo_in_eV_per_atom": 5.97, "correction_by_diffusion_Monte_Carlo_to_the_cohesive_energy_in_eV_per_atom": 0.12}, "notes_on_the_results": {"notes": ["Cohesive energy by diffusion Monte Carlo: 5.97 ± 0.08 eV per atom, from free atoms with the same pseudopotentials, without zero-point motion.", "r²SCAN itself gives 5.85 eV per atom, so the correction by diffusion Monte Carlo is 0.12 ± 0.08.", "The walks were in supercells of 12 and 48 atoms at a time step of 0.025 Ha⁻¹, and in the smaller at 0.05 too. Their cohesive energies were first corrected in LDA, by −0.038 and −0.006 eV per atom for their k-points, and by −0.615 and −0.154 for their size, after Kwee, Zhang and Krakauer (2008). The extrapolation to an endless crystal then changes the larger's by +0.040, and that to no time step by −0.040. The walks' statistics alone give an error of 0.028."], "on_the_method": {"uncertainty_of_the_calculation": {"cohesive energy": "0.08 eV per atom"}}}, "run_times": {"this_calculation": ["Quantum ESPRESSO, LDA ground states without and with the KZK finite-size correction (12 atoms, 144 k-points, 420 Ry cutoff): 7.3 min on 16 vCPUs (Intel Xeon)."]}}